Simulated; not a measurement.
{"formula": "Rb2SmAcSe4", "space_group": "P2/m", "property": "band gap", "method": {"name": "HSE06, without phonons or spin–orbit coupling", "program": "our DFT code", "known_error": "In our tests on six semiconductors with 4f electrons in the core, HSE06's gap was narrower than the measured one, mostly an edge of absorption, by 0.35 eV on average and by up to 0.6."}, "notes": ["Real 4f levels can lie within the gap, and absorb light below it.", "The gap with spin–orbit coupling isn't calculated, since our PAW files with 4f electrons in the core are only scalar-relativistic.", "Spin–orbit coupling, which is left out, may narrow this gap.", "Coordinates of k are in the reciprocal axes of the conventional cell.", "The remaining notes are on the crystal's structure and ground state.", "Sm is calculated as trivalent, with its 4f electrons held in the core, so their moment and levels are left out. Its PAW file is pslibrary's, regenerated with an added f projector that was set by agreement with VASP.", "Sm's empty 4f level may really lie below the conduction band, and narrow the gap."], "structure": {"cell": {"a": 7.683, "b": 4.428, "c": 8.311, "beta": 107.85}, "sites": [["Rb", "1a", 0, 0, 0], ["Rb", "1e", 0.5, 0.5, 0], ["Sm", "1f", 0, 0.5, 0.5], ["Ac", "1g", 0.5, 0, 0.5], ["Se", "2m", 0.2217, 0, 0.7027], ["Se", "2n", 0.2498, 0.5, 0.2913]], "relaxed_in": "r²SCAN+rVV10", "starting_structure": "a calculated one from the Alexandria database"}, "values": {"band_gap_eV": 2.92, "gap_type": "indirect, but nearly direct", "valence_top_at": "Γ", "conduction_bottom_at": "zone-boundary point k = (0.5, 0.5, −0.5)", "least_direct_gap_eV": 2.94, "least_direct_gap_at": "Γ", "band_gap_with_spin_orbit_eV": null}, "ground_state": {"method": "r²SCAN+rVV10", "program": "our DFT code", "energy_above_hull_meV_per_atom": 13, "band_gap_eV": 2.44, "magnetic_order_without_4f_moments": "none"}, "run_times": {"this_property": ["Our DFT code, HSE06 single point with band energies (8 atoms, 45 k-points, bands at 8 k-points): 6.7 min on 16 vCPUs (Intel Xeon)."]}}